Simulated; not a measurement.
{"formula": "FeRh12B6", "space_group": "Im-3", "property": "Bader charges", "method": {"name": "r²SCAN, with Bader's analysis of the density", "program": "our DFT code", "known_error": "In our tests on over 100 crystals, our DFT code's and VASP's mean charges of an element differed by 0.01 e in the median, and by about 0.3 e at most, in perchlorates, where our DFT code's match a calculation with all the electrons."}, "notes": ["A Bader charge is not an oxidation state: in a salt it's usually smaller, and in an alloy it also counts how the atoms share the space.", "Our own script averages the atoms' charges, and gives any maximum of the density on a bond between two like atoms of a non-metal or metalloid to those atoms.", "Electrons between the atoms, as in an electride, count as an atom's unless the density has a maximum there.", "The remaining notes are on the crystal's structure and ground state.", "r²SCAN puts the magnetic metals Cr, Fe and Co too low in energy beside many of their compounds, so one that has been made can seem unstable, most of all where that element is among its competing phases.", "r²SCAN can give a metal moments that are too large, or that the real one lacks, and can choose the wrong order."], "structure": {"cell": {"a": 7.575}, "sites": [["Fe", "2a", 0, 0, 0], ["Rh", "24g", 0, 0.1815, 0.3073], ["B", "12e", 0.1196, 0, 0.5]], "relaxed_in": "r²SCAN", "starting_structure": "a calculated one from the Alexandria database"}, "values": {"mean_charges_e": {"Fe": 0.69, "Rh": -0.13, "B": 0.15}, "mean_basin_volumes_Å3": {"Fe": 10.5, "Rh": 14.2, "B": 6.0}}, "ground_state": {"method": "r²SCAN", "program": "our DFT code", "energy_above_hull_meV_per_atom": 54, "magnetic_order": "ferromagnetic"}, "run_times": {"this_property": ["Our DFT code, r²SCAN single point with Bader charges (19 atoms, 8×8×8 k-mesh, spin-polarised): 23 s on 16 vCPUs (AMD EPYC)."]}}